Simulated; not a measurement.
{"formula": "CaCuO2", "space_group": "Cmmm", "property": "orbital make-up of the electronic states", "method": {"name": "r²SCAN, with Löwdin's projections of the states", "program": "our DFT code", "known_error": "In our tests on 61 crystals, our DFT code and VASP agreed within 0.05 eV on a centre and 1 point on a share nine times in ten, but another choice of orbitals often changes a share by 10 to 60% of itself, and typically moves a centre by 0.1 eV, or by 0.3 for an early metal's d and 0.7 for a metal's p."}, "notes": ["Our DFT code projects the states on free atoms' orbitals, made orthogonal by Löwdin's method, and our own script averages over energy, so counts and shares are approximate.", "A shell's centre is the mean energy of the middle 80% of its filled states, over all its element's atoms, and its marks are the means around their 10% and 90% points. Its count includes its share of the bonds, so a formally empty shell has one too.", "What a shell has below the lowest energy that is counted, as in the 2s bands of N, O and F, is left out, so its count can be short.", "Energies are from the valence-band top, and states are counted down to −12 eV. A shell may have gaps between its marks, so its centre is a mean and needn't be a level. Weight in a distant band can pull a mark far out, and the centre too.", "The shares of the highest filled and the lowest empty state are means over any states that are degenerate with them. Those within 0.3 eV can differ, since a flatter band nearby can outweigh that state.", "The rest of the states lies in shells that aren't named, such as most elements' outer s, or in no orbital, as between the atoms. Most metals' empty p shells aren't projected on, so their neighbours' counts and shares take in part of that weight.", "The empty d shell of Ca is projected on for the shares, and not for the counts.", "The d shell of Ca is wide enough to take in part of the neighbours' states, so its weight in the filled states can be too high.", "The remaining notes are on the crystal's structure and ground state.", "The crystal's relaxation began in space group P2_12_12 with 16 atoms in the primitive cell, and ended within 0.03 Å of the higher symmetry of space group Cmmm.", "A real form can lie above another if it is made at high pressure or temperature. DFT can also misrank two forms, as r²SCAN puts rutile above anatase, and hcp Co above bcc.", "r²SCAN can choose the wrong magnetic order, or give one to a crystal that really has none."], "caution": "The crystal's structure or ground state is in some doubt; see the notes after the results.", "values": {"filled_shells": {"Cu 3d": {"electrons_per_atom": 9.3, "centre_eV": -2.94, "lower_mark_eV": -5.1, "upper_mark_eV": -1.3}, "O 2p": {"electrons_per_atom": 5.3, "centre_eV": -3.38, "lower_mark_eV": -5.7, "upper_mark_eV": -1.2}}, "shares_within_0.3_eV_of_the_valence_band_top_percent": {"O 2p": 62, "Cu 3d": 33, "Ca 3d": 1, "the rest": 4}, "shares_within_0.3_eV_of_the_conduction_band_bottom_percent": {"Cu 3d": 56, "O 2p": 33, "Ca 3d": 2, "the rest": 8}, "shares_of_the_highest_filled_state_percent": {"O 2p": 65, "Cu 3d": 31, "Ca 3d": 1, "the rest": 3}, "shares_of_the_lowest_empty_state_percent": {"Cu 3d": 61, "O 2p": 25, "Ca 3d": 3, "the rest": 11}}, "structure": {"cell": {"a": 5.408, "b": 11.029, "c": 3.143}, "sites": [["Ca", "4i", 0, 0.1357, 0], ["Cu", "4j", 0, 0.3775, 0.5], ["O", "4f", 0.25, 0.25, 0.5], ["O", "4h", 0.2461, 0, 0.5]], "relaxed_in": "r²SCAN", "starting_structure": "a calculated one from the Materials Project"}, "ground_state": {"method": "r²SCAN", "program": "our DFT code", "energy_above_hull_meV_per_atom": 57, "magnetic_order": "antiferromagnetic"}, "notes_on_the_results": {"notes": ["The remaining notes are on the crystal's structure and ground state.", "Another structure of this formula, one from the Materials Project in space group P4/mmm, lies 49 meV per atom below the crystal.", "Without a U, the gap in r²SCAN of a compound with moments on an open d shell can be several times too narrow."]}, "run_times": {"this_property": ["Our DFT code, r²SCAN single point with density of states, 2 runs (32 atoms, 90 k-points, 450-point k-mesh for the density of states, spin-polarised): 64 to 92 s each on 16 vCPUs (AMD EPYC).", "Of these, the runs added for the analysis of the shells used 25 vCPU-minutes.", "Of these, the runs added for the analysis of the band edges used 17 vCPU-minutes."]}}